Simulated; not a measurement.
{"formula": "Ag2BeGeS4", "space_group": "I-4", "property": "point defect", "of": {"defect": "Al on Be's site"}, "method": {"name": "HSE06 supercell at one k-point, with the atoms held where r²SCAN left them after a search in PBEsol, and corrected for its size", "program": "VASP 6.6.1, with our DFT code for the band gap and the permittivities, and pydefect 0.10.1 for the correction", "known_error": "Twenty donors' levels were 0.13 eV from measured ones on average, but the eight deeper than 0.1 eV were 0.3 off and the worst 1.2."}, "notes": ["Charges from +1 to −3 were calculated, in a supercell of 48 atoms whose images lie 10.2 Å apart. There, at one mean-value k-point, away from Γ, VASP relaxed 16 defect structures with PBEsol, and then, with r²SCAN, the best at each charge that the defect held. A relaxation stops, often at its first step in the second functional, once it is predicted to gain under 4 meV more in the first or 8 meV in the second, and that gain is counted. One that runs out of steps may have up to 50 meV left. The size correction (after Kumagai and Oba) uses a static permittivity of 8.9 to 9.1 by axis.", "VASP then ran HSE06 on six of the defect's structures and on the perfect cell, with the atoms held. Those are the states that were stable in r²SCAN or might become so, and the hybrid hasn't tested any other charge. The valence-band top is the perfect cell's highest level, moved by r²SCAN's step from its k-point to the true top, and the gap of 2.7 eV is HSE06's by our DFT code.", "Only the nearest neighbours are listed, so longer bonds may be left out.", "The remaining notes are on the crystal's structure and ground state.", "r²SCAN puts Cu's and Ag's filled d levels too high, so such a compound's gap is typically 0.6 to 1.1 eV too narrow, and can close."], "caution": "Some of these results are doubtful; see the notes after them.", "values": {"host_band_gap_eV": 2.66, "stable_charges": null, "transition_levels": [{"charges": "+1/-1", "above_valence_band_eV": null, "below_conduction_band_eV": null}]}, "structure": {"cell": {"a": 5.67, "c": 9.837}, "sites": [["Ag", "2a", 0, 0, 0], ["Ag", "2c", 0, 0.5, 0.25], ["Be", "2b", 0, 0, 0.5], ["Ge", "2d", 0, 0.5, 0.75], ["S", "8g", 0.194, 0.2426, 0.6193]], "relaxed_in": "r²SCAN", "starting_structure": "a calculated one, made by putting other elements into a structure from the Materials Project or the Crystallography Open Database and relaxing it with the learned potential PET-OMat"}, "ground_state": {"method": "r²SCAN", "program": "our DFT code", "energy_above_hull_meV_per_atom": 0, "magnetic_order": "none"}, "notes_on_the_results": {"notes": ["As the Fermi level rises through the gap, the defect's charge seems to go from +1 to −1. (+1/−1) isn't settled: at a charge of 0, the study in r²SCAN, with self-interaction taken out, traps its electron, and the hybrid binds it less than that study does, and by under 0.6 eV if at all, on a structure from that study. Whatever that state's energy, the charges +1 and −1 cross 2.40 eV above the valence-band top and 0.26 eV below the conduction-band bottom, so the donor level is at least that deep. The charge of −1 may not be stable at all, since the state at a charge of 0 may lie lower.", "Counting from the valence-band top, the study from r²SCAN's energies, in the same gap, has (+1/0) at 2.16 eV; (0/−1) unsettled at 2.44 eV. That study's energy at a charge of 0 isn't plain r²SCAN's, whose self-interaction tends to spread a carrier. The trapped electron's energy is taken from its orbital, as calculated in the same structure without that carrier. Not all of that study's levels are settled.", "At a charge of +1, it has 4 S at 2.24 Å, where Be had 4 S at 2.12 Å. At a charge of −1, it has 4 S at 2.12 to 2.28 Å, where Be had 4 S at 2.12 Å, and lies 0.4 Å off the site.", "With self-interaction taken out, the study in r²SCAN traps an electron 0.50 eV from the conduction-band bottom, at a charge of 0. Methods can differ by half an eV or more on such a carrier, even on one structure.", "At a charge of −3 at least one starting structure didn't settle, or rearranged the whole cell, and is left out.", "These further numbers aren't settled. A state at a charge of 0 isn't counted, since a carrier is bound less than in r²SCAN with its self-interaction taken out. If it is counted, then by HSE06's own states, at +1, 0, −1, −2 and −3, the metastable (+1/0) lies 0.17 eV below the conduction-band bottom.", "HSE06 often makes so wide a gap too narrow, by a few tenths of an eV or, in the widest, by over 2 eV, so levels may lie further from one edge or both than is given, and one just inside the true gap may be missed."]}, "run_times": {"this_property": ["Our DFT code, r²SCAN single point (8 atoms, 4×4×4 k-mesh): 5 s on 4 vCPUs (AMD EPYC).", "Our DFT code, HSE06 single point with band energies (8 atoms, 4×4×4 k-mesh, bands at 2 k-points): 28 s on 16 vCPUs (AMD EPYC).", "Our DFT code, r²SCAN single point with band energies (8 atoms, 5×5×5 k-mesh, bands at 4 k-points): 7 s on 4 vCPUs (AMD EPYC).", "Our DFT code, r²SCAN DFPT Γ-point phonons, permittivity and Born charges with their ground state (8 atoms, 5×5×5 k-mesh, further k-points of its own for the field's response): 27 s on 16 vCPUs (AMD EPYC).", "pydefect, finite-size charge corrections, 25 runs: 2 to 3 s each on 4 vCPUs, summing to 58 s.", "Its runs, timed or not, include those on the perfect crystal, and the semilocal search for the defect's structures."]}}